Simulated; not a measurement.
{"formula": "Mn3O4F2", "space_group": "P1", "property": "magnetic ordering temperature, exchange couplings and magnons", "method": {"name": "r²SCAN+U (U = 1.7 eV on Mn) fit to collinear orders' energies, with a classical Monte Carlo", "program": "The DFT code and UppASD 6.0.2", "known_error": "On oxides and fluorides with a U it was mostly too low, and came within a quarter of the measured ordering temperature for 7 of 9 in our first test but only 1 of 11 in a second, where it gave 0.1 to 2 times the measured one, and it was far too high for a ferromagnetic iodide."}, "notes": ["These values belong to the calculated collinear order, which may well not be the real one, and another order would have others.", "The couplings are from the energies of collinear orders, with the relaxed crystal held. 51 runs were made, in cells of up to 36 atoms. The k-meshes have 48 to 96 points.", "The model leaves out anisotropy, which can hold a collinear order against a small gain.", "The Curie–Weiss temperature is much rougher than an ordering temperature, and can have the wrong sign where couplings compete.", "A coupling's neighbours are the number of such pairs that an atom of its first site has, on average.", "With a U the couplings and magnons may still be too strong. Classical spins order too low, which can hide that in the temperature.", "An element's sites are numbered as they come in the structure.", "The remaining notes are on the crystal's structure and ground state.", "In our tests on oxides, the gap in r²SCAN with a U missed measured ones by 0.5 eV on average, and was about as often too wide as too narrow.", "r²SCAN+U can choose the wrong magnetic order, or give one to a crystal that really has none."], "caution": "Some of these results are doubtful; see the notes after them.", "structure": {"cell": {"a": 4.628, "b": 5.406, "c": 7.619, "alpha": 84.32, "beta": 85.11, "gamma": 85.68}, "sites": [["Mn", "1a", 0, 0, 0], ["Mn", "1a", -0.0014, 0.3247, 0.6641], ["Mn", "1a", 0.4625, 0.4749, 0.9859], ["Mn", "1a", 0.4697, 0.1471, 0.3174], ["Mn", "1a", 0.486, 0.8085, 0.669], ["Mn", "1a", 0.9797, 0.6483, 0.3262], ["O", "1a", 0.1756, 0.0162, 0.7672], ["O", "1a", 0.1749, 0.3467, 0.4236], ["O", "1a", 0.1823, 0.6936, 0.0945], ["O", "1a", 0.2768, 0.195, 0.0843], ["O", "1a", 0.3126, 0.5234, 0.7751], ["O", "1a", 0.7862, 0.2805, 0.8958], ["O", "1a", 0.7901, 0.9552, 0.2262], ["O", "1a", 0.7947, 0.6146, 0.5602], ["F", "1a", 0.2961, 0.8528, 0.4244], ["F", "1a", 0.6624, 0.1051, 0.5593], ["F", "1a", 0.6523, 0.4453, 0.2127], ["F", "1a", 0.6932, 0.772, 0.9167]], "relaxed_in": "r²SCAN+U (U = 1.7 eV on Mn)", "starting_structure": "a calculated one from the Materials Project"}, "values": {"curie_temperature_K": null, "mean_field_temperature_K": null, "curie_weiss_temperature_K": 64, "model_keeps_the_order": false, "magnon_bandwidth_meV": null, "mean_spins_with_what_they_induce_μB": {"Mn1": 3.0, "Mn2": 4.0, "Mn3": 3.0, "Mn4": 4.0, "Mn5": 4.0, "Mn6": 4.0}, "chief_couplings": [{"pair": "Mn3–Mn5", "distance_Å": 2.87, "neighbours": 1, "spins": "parallel", "J_meV": 25.7}, {"pair": "Mn3–Mn4", "distance_Å": 2.94, "neighbours": 1, "spins": "parallel", "J_meV": 25.6}, {"pair": "Mn1–Mn2", "distance_Å": 2.96, "neighbours": 1, "spins": "parallel", "J_meV": -10.0}, {"pair": "Mn2–Mn6", "distance_Å": 2.97, "neighbours": 1, "spins": "opposed", "J_meV": -20.7}, {"pair": "Mn1–Mn6", "distance_Å": 2.98, "neighbours": 1, "spins": "opposed", "J_meV": -9.2}, {"pair": "Mn4–Mn5", "distance_Å": 3.09, "neighbours": 1, "spins": "parallel", "J_meV": 3.7}, {"pair": "Mn2–Mn5", "distance_Å": 3.4, "neighbours": 1, "spins": "parallel", "J_meV": -2.0}, {"pair": "Mn2–Mn5", "distance_Å": 3.59, "neighbours": 1, "spins": "parallel", "J_meV": 10.8}, {"pair": "Mn4–Mn6", "distance_Å": 3.4, "neighbours": 1, "spins": "opposed", "J_meV": -3.9}, {"pair": "Mn4–Mn6", "distance_Å": 3.73, "neighbours": 1, "spins": "opposed", "J_meV": -2.4}, {"pair": "Mn1–Mn4", "distance_Å": 3.4, "neighbours": 1, "spins": "parallel", "J_meV": -2.5}, {"pair": "Mn1–Mn4", "distance_Å": 3.57, "neighbours": 1, "spins": "parallel", "J_meV": 50.9}, {"pair": "Mn1–Mn5", "distance_Å": 3.42, "neighbours": 1, "spins": "parallel", "J_meV": 1.8}, {"pair": "Mn1–Mn5", "distance_Å": 3.87, "neighbours": 1, "spins": "parallel", "J_meV": 6.4}, {"pair": "Mn1–Mn3", "distance_Å": 3.44, "neighbours": 1, "spins": "parallel", "J_meV": 18.1}, {"pair": "Mn1–Mn3", "distance_Å": 3.44, "neighbours": 1, "spins": "parallel", "J_meV": -8.6}, {"pair": "Mn1–Mn3", "distance_Å": 3.44, "neighbours": 1, "spins": "parallel", "J_meV": -4.6}, {"pair": "Mn1–Mn3", "distance_Å": 3.93, "neighbours": 1, "spins": "parallel", "J_meV": 2.5}, {"pair": "Mn2–Mn4", "distance_Å": 3.44, "neighbours": 1, "spins": "parallel", "J_meV": -3.5}, {"pair": "Mn2–Mn3", "distance_Å": 3.45, "neighbours": 1, "spins": "parallel", "J_meV": -2.5}, {"pair": "Mn5–Mn6", "distance_Å": 3.45, "neighbours": 1, "spins": "opposed", "J_meV": -4.9}, {"pair": "Mn5–Mn6", "distance_Å": 3.86, "neighbours": 1, "spins": "opposed", "J_meV": -5.9}, {"pair": "Mn3–Mn6", "distance_Å": 3.9, "neighbours": 1, "spins": "opposed", "J_meV": 3.2}]}, "ground_state": {"method": "r²SCAN+U", "program": "dft", "energy_above_hull_meV_per_atom": 42, "magnetic_order": "ferrimagnetic", "kind_of_order_is_decided_in_this_method": false}, "notes_on_the_results": {"notes": ["They are fitted to E = −Σ J e·e over pairs of unit vectors, so a positive J favours parallel spins. There are 30 couplings, out to 4.0 Å, which take in those of longer bonds. Of the couplings, 7 are too small to tell from none, and taken as none. The fit misses the energies by 0.99 meV per spin, where those energies span 49 meV per spin. So large a misfit could hide weak couplings that matter, so the results are rough.", "All of one atom's couplings add up to: Mn1 +63.2, Mn2 +13.4, Mn3 +52.9, Mn4 +80.4, Mn5 +57.2, Mn6 +43.8 meV. In such a sum each counts as positive where it favours this order. In the model, parallel spins lie 15 meV per spin above this order, with the structure held.", "Cooled in UppASD, the model ends in a spiral or canted state, 4.4 meV per spin below this order. That gain is 14.4% of the cooled state's energy. In that state the Mn1–Mn3 pairs at 3.44 Å that are parallel in this order have a mean cosine of −0.33, and the Mn5–Mn6 pairs at 3.45 Å that are opposed in this order have a mean cosine of +0.71.", "In a classical Monte Carlo (UppASD) the cooled state orders at 96 K, against 312 K in mean field. Since that state isn't the collinear order that was calculated, neither of its temperatures is given as a value. In a ferrimagnet the Curie–Weiss temperature describes only the susceptibility far above the transition, and says little about the transition itself.", "With the same couplings, quantum spins that all had one S would have mean-field and Curie–Weiss temperatures (S + 1)/S times as large as these classical ones. But the model's moments differ in size, and if the real spins do too, no such factor holds.", "The remaining notes are on the crystal's structure and ground state.", "Another structure of this formula, one from the Materials Project in space group P-1, lies 6 meV per atom below the crystal.", "The magnetic order is undecided, since the lowest states are too close to rank with confidence."]}, "run_times": {"this_property": ["r²SCAN+U single point, 51 runs (spin-polarised): from 20 s (18 atoms, 96 k-points) to 2.0 min (36 atoms, 60 k-points) on 16 vCPUs (Intel Xeon), summing to 39 min.", "UppASD, classical Heisenberg Monte Carlo temperature scan with the model's ground state (6 spins and 23 couplings per cell, supercells of some thousands of spins): 23 s on 16 vCPUs (AMD EPYC).", "Together these used 10 vCPU-hours."]}}